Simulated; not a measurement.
{"formula": "Mg8Pd2Ag", "space_group": "C2/m", "property": "orbital make-up of the electronic states", "method": {"name": "r²SCAN, with Löwdin's projections of the states", "program": "our DFT code", "known_error": "In our tests on 61 crystals, our DFT code and VASP agreed within 0.05 eV on a centre and 1 point on a share nine times in ten, but another choice of orbitals often changes a share by 10 to 60% of itself, and typically moves a centre by 0.1 eV, or by 0.3 for an early metal's d and 0.7 for a metal's p."}, "notes": ["Our DFT code projects the states on free atoms' orbitals, made orthogonal by Löwdin's method, and our own script averages over energy, so counts and shares are approximate.", "A shell's centre is the mean energy of the middle 80% of its filled states, over all its element's atoms, and its marks are the means around their 10% and 90% points. Its count includes its share of the bonds, so a formally empty shell has one too.", "Energies are from the Fermi level, and states are counted down to −12 eV. A shell may have gaps between its marks, so its centre is a mean and needn't be a level. Weight in a distant band can pull a mark far out, and the centre too.", "Densities of states are of both spins, and are converged to about 5%, except beside narrow peaks and in dips. Those at the Fermi level are averaged over about 0.1 eV, so beside a steep edge they take in its tail."], "caution": "Some of these results are doubtful; see the notes after them.", "structure": {"cell": {"a": 14.266, "b": 4.592, "c": 7.091, "beta": 117.04}, "sites": [["Mg", "4i", 0.1164, 0, 0.4524], ["Mg", "4i", 0.1768, 0, 0.9225], ["Mg", "4i", 0.3431, 0, 0.7795], ["Mg", "4i", 0.4626, 0, 0.2712], ["Pd", "4i", 0.2946, 0, 0.3485], ["Ag", "2a", 0, 0, 0]], "relaxed_in": "r²SCAN", "starting_structure": "a calculated one from the Alexandria database"}, "values": {"filled_shells": {"Pd 4d": {"electrons_per_atom": 9.7, "centre_eV": -3.27, "lower_mark_eV": -4.0, "upper_mark_eV": -2.4}, "Ag 4d": {"electrons_per_atom": 9.9, "centre_eV": -5.29, "lower_mark_eV": -5.5, "upper_mark_eV": -4.7}}, "states_at_the_fermi_level_per_eV_per_atom": 0.31, "mean_states_per_eV_per_atom_in_ranges_from_the_fermi_level": {"−1.5 to 0 eV": 0.35, "−0.3 to 0 eV": 0.33, "0 to 0.3 eV": 0.29, "0 to 1.5 eV": 0.27}, "shares_at_the_fermi_level_percent": {"Pd 4d": 6, "Ag 4d": 1, "the rest": 93}, "states_at_the_fermi_level_per_eV_per_atom_of_its_element": {"Pd 4d": 0.1, "Ag 4d": 0.026}}, "ground_state": {"method": "r²SCAN", "program": "our DFT code", "energy_above_hull_meV_per_atom": 23, "magnetic_order": "none"}, "notes_on_the_results": {"notes": ["Within 1.5 eV of the Fermi level the density of states, per eV and atom and averaged over about 0.1 eV, is highest (0.38) at −1.00 eV. Within 1.5 eV of the Fermi level it is lowest (0.25) at +0.50 eV.", "The rest of the states lies in shells that aren't named, such as most elements' outer s, or in no orbital, as between the atoms. At the Fermi level it is so large that the named shells are a poor description. Most metals' empty p shells aren't projected on, so their neighbours' counts and shares take in part of that weight."]}, "run_times": {"this_property": ["Our DFT code, r²SCAN single point with density of states (11 atoms, 384 k-points, 2,475-point k-mesh for the density of states): 46 s on 16 vCPUs (AMD EPYC)."]}}